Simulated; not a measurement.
{"formula": "Zr3Pt2AuZn3", "space_group": "P-62m", "property": "Bader charges", "method": {"name": "r²SCAN, with Bader's analysis of the density", "program": "our DFT code", "known_error": "In our tests on over 100 crystals, our DFT code's and VASP's mean charges of an element differed by 0.01 e in the median, and by about 0.3 e at most, in perchlorates, where our DFT code's match a calculation with all the electrons."}, "notes": ["A Bader charge is not an oxidation state: in a salt it's usually smaller, and in an alloy it also counts how the atoms share the space.", "Our own script averages the atoms' charges, and gives any maximum of the density on a bond between two like atoms of a non-metal or metalloid to those atoms.", "Electrons between the atoms, as in an electride, count as an atom's unless the density has a maximum there.", "The values leave out spin–orbit coupling."], "values": {"mean_charges_e": {"Zr": 1.75, "Pt": -1.96, "Au": -1.36, "Zn": 0.02}, "mean_basin_volumes_Å3": {"Zr": 13.8, "Pt": 24.8, "Au": 23.3, "Zn": 14.7}}, "structure": {"cell": {"a": 7.259, "c": 3.471}, "sites": [["Zr", "3f", 0.4019, 0, 0], ["Pt", "2d", "1/3", "2/3", 0.5], ["Au", "1a", 0, 0, 0], ["Zn", "3g", 0.7281, 0, 0.5]], "relaxed_in": "r²SCAN", "starting_structure": "a calculated one from the Open Quantum Materials Database"}, "ground_state": {"method": "r²SCAN", "program": "our DFT code", "energy_above_hull_meV_per_atom": 0, "magnetic_order": "none"}, "run_times": {"this_property": ["Our DFT code, r²SCAN single point with Bader charges (9 atoms, 686 k-points): 36 s on 4 vCPUs (AMD EPYC)."]}}